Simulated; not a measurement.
{"formula": "GaNbF6", "space_group": "R-3", "property": "Seebeck coefficient against doping and temperature", "of": {"carriers": "electrons"}, "method": {"name": "Boltzmann equation at a constant relaxation time, on r²SCAN's bands with spin–orbit coupling", "program": "The DFT code and BoltzTraP2 26.3.1", "known_error": "In our only tests with gaps over 1 eV in r²SCAN, on three oxides and TiCoSb, whose gaps reach 2.2 eV, it fell short of all 14 measured coefficients, typically by a third."}, "notes": ["BoltzTraP2 interpolated the bands from 142 k-points that symmetry leaves distinct, and misses further points near the edges by about 1 meV.", "Each mass is that of one parabolic band with as many electrons and the same conductivity or Seebeck coefficient.", "The values without an axis are for grains of all orientations side by side.", "While one sign of carrier conducts, the coefficient depends on how the relaxation time changes with energy, and not on its length. The second set of values has scattering in proportion to the density of states, which in doped crystals missed measurements by more, nearly always falling short, and sometimes had the wrong sign.", "Doping only moves the Fermi level in the static crystal's bands, which is crude at 10²¹ per cm³. Phonon drag and polarons are left out, and whether the crystal can be so doped or so heated isn't calculated.", "The remaining notes are on the crystal's structure and ground state.", "The gap of a halide in r²SCAN is typically 25 to 35% too narrow, by our tests."], "caution": "Some of these results are doubtful; see the notes after them.", "values": {"net_doping_per_cm3": [1e+18, 1e+19, 1e+20, 1e+21], "seebeck_coefficient_microvolt_per_K": {"300 K": [-782, -584, -386, -192], "600 K": [-842, -643, -445, -246], "900 K": [-867, -669, -470, -271]}, "seebeck_coefficient_with_scattering_by_density_of_states_microvolt_per_K": {"300 K": [-723, -525, -327, -138], "600 K": [-804, -606, -408, -210], "900 K": [-842, -643, -445, -246]}, "seebeck_coefficient_by_axis_microvolt_per_K": {"a": {"300 K": [-785, -587, -389, -195], "600 K": [-843, -644, -446, -247], "900 K": [-867, -669, -470, -271]}, "c": {"300 K": [-778, -580, -382, -187], "600 K": [-840, -641, -443, -244], "900 K": [-867, -669, -470, -271]}}, "conductivity_over_relaxation_time_1e18_per_ohm_m_s": {"300 K": [0.0035, 0.035, 0.34, 3.0], "600 K": [0.0017, 0.017, 0.17, 1.5], "900 K": [0.001, 0.01, 0.1, 0.97]}, "conductivity_over_relaxation_time_by_axis_1e18_per_ohm_m_s": {"a": {"300 K": [0.003, 0.03, 0.3, 2.7], "600 K": [0.0015, 0.015, 0.15, 1.4], "900 K": [0.00091, 0.0091, 0.09, 0.86]}, "c": {"300 K": [0.0044, 0.044, 0.43, 3.8], "600 K": [0.0021, 0.021, 0.2, 1.9], "900 K": [0.0013, 0.013, 0.13, 1.2]}}, "fermi_level_above_the_conduction_band_bottom_eV": {"300 K": [-0.18, -0.12, -0.06, 0.0], "600 K": [-0.43, -0.31, -0.19, -0.07], "900 K": [-0.69, -0.51, -0.33, -0.15]}, "conductivity_mass_in_electron_masses": {"300 K": [8.1, 8.2, 8.3, 9.2], "600 K": [17, 17, 17, 18], "900 K": [27, 27, 28, 29]}, "seebeck_mass_in_electron_masses": {"300 K": [9.4, 9.4, 9.3, 8.9], "600 K": [7.4, 7.4, 7.4, 7.1], "900 K": [6.0, 6.0, 6.0, 5.8]}, "highest_power_factor_over_relaxation_time_1e10_W_per_m_K2_s": {"300 K": 11, "600 K": 9.3, "900 K": 7.1}, "doping_at_that_power_factor_per_cm3": {"300 K": 1e+21, "600 K": 1e+21, "900 K": 1e+21}, "seebeck_coefficient_at_that_power_factor_microvolt_per_K": {"300 K": -192, "600 K": -246, "900 K": -271}, "gap_of_these_bands_eV": 3.47}, "structure": {"cell": {"a": 5.301, "c": 17.338}, "sites": [["Ga", "3a", 0, 0, 0], ["Nb", "3b", 0, 0, 0.5], ["F", "18f", -0.0034, 0.2902, 0.5643]], "relaxed_in": "r²SCAN", "starting_structure": "a calculated one, made by putting other elements into a structure from the Materials Project or the Crystallography Open Database and relaxing it with the learned potential PET-OMat"}, "ground_state": {"method": "r²SCAN", "program": "dft", "energy_above_hull_meV_per_atom": 74, "magnetic_order": "none"}, "notes_on_the_results": {"notes": ["The electrons are so heavy that they may hop rather than move in bands, which the calculation assumes.", "The bands have a gap of 3.47 eV, against a gap of 3.49 eV without spin–orbit coupling.", "Within 0.3 eV of their bottom, the conduction bands have minima at the zone-boundary point k = (0.5, 0, 0.5) (3 valleys), at the zone-boundary point k = (0.5, 0, 0.5) (3 valleys, 0.08 eV higher) and at the zone-boundary point k = (0.5, 0, 0.5) (3 valleys, 0.21 eV higher). Here k is in the reciprocal axes of the conventional cell. Valleys with a barrier of under 15 meV between them count as one.", "The highest power factor is sought among the dopings of 10¹⁷ to 10²¹ per cm³ that give the coefficient the carriers' own sign, and leave the Fermi level within 0.5 eV of the gap. At 300, 600 and 900 K it is still rising at one of those limits."]}, "run_times": {"this_property": ["r²SCAN+SOC single point with band energies, 2 runs (8 atoms, 81 k-points): 9 s (bands at 56 k-points) and 13 s (bands at 110 k-points) on 16 vCPUs (AMD EPYC).", "BoltzTraP2, band interpolation and Boltzmann transport (8 atoms, 4 bands, 142 irreducible k-points): 4 s on 4 vCPUs (Intel Xeon).", "BoltzTraP2, band interpolation and search for valleys (8 atoms, 4 bands, 142 irreducible k-points): 2 s on 4 vCPUs (Intel Xeon).", "Together these used 6.3 vCPU-minutes."]}}